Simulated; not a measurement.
{"formula": "Ba2Ti6O11N2", "space_group": "Cm", "property": "spin–orbit splittings at the band edges", "method": {"name": "r²SCAN with spin–orbit coupling", "program": "dft", "known_error": "In our tests on 11 semiconductors with no atom heavier than tellurium, r²SCAN's split-off energies were typically 5% under the measured ones (in Carrier and Wei, arXiv:cond-mat/0403409), while its gaps are usually too narrow, and its spin splittings have had only one test against measurement (Sakano et al., arXiv:1205.3005)."}, "notes": ["The bands, and so the gap, were made self-consistent with spin–orbit coupling, with no atom moved.", "Coordinates of k are in the reciprocal axes of the conventional cell.", "The remaining notes are on the crystal's structure and ground state.", "The gap in r²SCAN is typically 20 to 30% too narrow, by our tests."], "caution": "The crystal's structure or ground state is in some doubt; see the notes after the results.", "structure": {"cell": {"a": 15.396, "b": 3.874, "c": 9.194, "beta": 97.98}, "sites": [["Ba", "2a", 0, 0, 0], ["Ba", "2a", 0.099, 0, 0.5383], ["Ti", "2a", 0.3026, 0, 0.9843], ["Ti", "2a", 0.3832, 0, 0.3237], ["Ti", "2a", 0.435, 0, 0.6761], ["Ti", "2a", 0.6652, 0, 0.8581], ["Ti", "2a", 0.7226, 0, 0.2031], ["Ti", "2a", 0.7901, 0, 0.5362], ["O", "2a", 0.2546, 0, 0.1928], ["O", "2a", 0.3079, 0, 0.5186], ["O", "2a", 0.3838, 0, 0.8536], ["O", "2a", 0.4262, 0, 0.1552], ["O", "2a", 0.4762, 0, 0.4687], ["O", "2a", 0.6263, 0, 0.067], ["O", "2a", 0.6834, 0, 0.3806], ["O", "2a", 0.718, 0, 0.6711], ["O", "2a", 0.7952, 0, 0.0152], ["O", "2a", 0.8494, 0, 0.3356], ["O", "2a", 0.909, 0, 0.6475], ["N", "2a", 0.1918, 0, 0.8751], ["N", "2a", 0.549, 0, 0.7643]], "relaxed_in": "r²SCAN", "starting_structure": "a calculated one from the Alexandria database"}, "values": {"r²SCAN_gap_without_the_coupling_eV": 2.53, "r²SCAN_gap_with_the_coupling_eV": 2.52, "valence_top_at": "Γ", "conduction_bottom_at": "zone-boundary point k = (1, 0, −0.5)", "valence_spin_splitting_meV": 0, "valence_spin_splitting_coefficient_α_eV_Å": "under 0.05", "conduction_spin_splitting_meV": 0, "conduction_spin_splitting_coefficient_α_eV_Å": "under 0.05"}, "ground_state": {"method": "r²SCAN", "program": "dft", "energy_above_hull_meV_per_atom": 26, "magnetic_order": "none"}, "notes_on_the_results": {"notes": ["Without the coupling, neither edge is a threefold level that lies clear of the other bands, so no split-off energy is given.", "Spins at the valence edge: the band's two branches lie within 1 meV of each other. Near Γ they have no splitting that is linear in k, or one with a coefficient under 0.05 eV Å. The fit gives about 0.012, which is too small to be resolved here.", "Spins at the conduction edge: the band's two branches lie within 1 meV of each other. Near the zone-boundary point k = (1, 0, −0.5) they have no splitting that is linear in k, or one with a coefficient under 0.05 eV Å. The fit gives about 0.017, which is too small to be resolved here.", "The remaining notes are on the crystal's structure and ground state.", "Another structure of this formula, one from the Materials Project in space group Cm too but with its atoms arranged differently, lies 10 meV per atom below the crystal."]}, "run_times": {"this_property": ["r²SCAN+SOC single point with band energies (21 atoms, 36 k-points, with a search for the band edges over many further k-points): 99 s on 16 vCPUs (AMD EPYC)."]}}